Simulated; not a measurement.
{"formula": "Na2Te", "space_group": "Fm-3m", "property": "the band gap in LAK, TASK, mTASK or HLE17, semilocal stand-ins for a hybrid", "method": {"name": "a meta-GGA made for gaps, starting from the crystal as relaxed in r²SCAN+rVV10", "program": "VASP 6.6.1", "settings": {"functional": "mTASK"}, "run_in": "mTASK", "in_general": "Each meta-GGA is self-consistent on the ground state's structure and magnetic order, without spin–orbit coupling. In our tests against measured gaps, mean errors for s–p semiconductors and wide-gap insulators were: TASK +0.1 and −0.5 eV, mTASK +0.4 and +0.5, LAK −0.2 and −2.4, HLE17 −0.3 and −1.7, and r²SCAN −0.6 and −2.5. All were low for oxides with empty d shells, and TASK averaged −0.7 in oxides and fluorides. VASP gives the levels, and our own scripts find the band edges. Any check in GPAW calls Libxc through a wrapper of our own for LAK and HLE17, and makes some of its PAW files afresh.", "caveats": ["Where Na or a heavier alkali is a main cation, and any other metal is Bi or of groups 1 and 2, mTASK can make a gap far too wide."]}, "notes": ["Where Na or a heavier alkali is a main cation, and any other metal is Bi or of groups 1 and 2, mTASK can make a gap far too wide. TASK gives CsK₂Sb 2.9 eV, and mTASK 3.4, for a measured 1.2 (as quoted by Aryal et al., 2025). In our 19 such crystals to which r²SCAN gives under 3.5 eV, TASK lay 1.1 eV over HSE06 on average, though HSE06 may itself be too low."], "structure": {"cell": {"a": 7.239}, "sites": [["Na", "8c", 0.25, 0.25, 0.25], ["Te", "4a", 0, 0, 0]], "relaxed_in": "r²SCAN+rVV10", "starting_structure": "a measured one from the Crystallography Open Database"}, "values": {"band_gap_in_mTASK_in_eV": 5.52, "excess_of_the_least_direct_gap_over_the_band_gap_in_mTASK_in_eV": 0}, "notes_on_the_results": {"notes": ["Band gap in mTASK, by VASP, on the structure that r²SCAN+rVV10 gave: 5.52 eV, direct, at Γ.", "Band gap in r²SCAN+rVV10 itself, by our DFT code in the ground state: 2.64 eV, direct, at Γ."]}, "run_times": {"this_calculation": ["VASP, mTASK ground state and band-edge search (3 atoms, 5×5×5 k-mesh): 68 s on 16 vCPUs (Intel Xeon)."]}}